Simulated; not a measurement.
{"formula": "Fe4Pt", "space_group": "I4/m", "property": "surface energy and work function", "of": {"face": "(1 0 1)", "termination": "Fe, with Fe at 0.54 Å and Pt at 1.05 Å beneath it as cut"}, "method": {"name": "r²SCAN on a slab", "program": "dft", "known_error": "In our r²SCAN tests on four faces of Fe and Ni, work functions were 0.25 to 1.0 eV too low, and Fe's mean surface energy matched measurement; other magnets' are untested."}, "notes": ["The slab was started in the crystal's magnetic order, and no other was tried at the face.", "The surface stress is rough: in our test on one face of a metal, it went from 0.8 to 1.9 N/m with the mesh and the thickness.", "The moments are sizes, for each element's outermost atoms, however deep those lie. Each is within a sphere whose radius is about 0.4 of its atom's shortest bond, so a change in that bond at the face changes the value by that alone.", "The cut breaks 46.3 Fe–Fe (2.49 to 2.90 Å), 16.8 Fe–Pt (2.60 Å) and 4.2 Pt–Pt (2.90 Å) bonds per nm², for the two new faces together.", "The slab is bare and stoichiometric. A learned potential (PET-OMat) chose its cut and starting positions, from which r²SCAN relaxed it. A reconstruction may have been missed, and no other thickness was tried.", "The values leave out spin–orbit coupling.", "The remaining notes are on the crystal's structure and ground state.", "r²SCAN puts the magnetic metals Cr, Fe and Co too low in energy beside many of their compounds, so one that has been made can seem unstable, most of all where that element is among its competing phases.", "r²SCAN can give a metal moments that are too large, or that the real one lacks, and can choose the wrong order."], "values": {"surface_energy_J_per_m2": 2.31, "work_function_eV": 4.03, "tensile_surface_stress_averaged_over_directions_N_per_m": 3.7, "outer_atoms_move_out_from_slab_middle_A": {"Fe": -0.08}, "moment_within_spheres_of_topmost_atoms_μB": {"Fe": 3.19, "Pt": 0.44}, "their_moment_within_spheres_in_the_crystal_μB": {"Fe": 2.96, "Pt": 0.55}}, "structure": {"cell": {"a": 6.597, "c": 2.901}, "sites": [["Fe", "8h", 0.1899, 0.3944, 0], ["Pt", "2a", 0, 0, 0]], "relaxed_in": "r²SCAN", "starting_structure": "a calculated one from the Alexandria database", "slab": {"atoms": 20, "thickness_A": 10.6, "surface_cell": {"a": 4.88, "b": 4.88, "gamma": 84.9}}}, "ground_state": {"method": "r²SCAN", "program": "dft", "energy_above_hull_meV_per_atom": 5, "magnetic_order": "ferromagnetic"}, "run_times": {"this_property": ["The learned potential PET-OMat, first guess at the structure, which DFT may not use (5 atoms): 7 s on 4 vCPUs (AMD EPYC).", "The learned potential PET-OMat, screening and relaxations of candidate slabs, 3 runs (at most 96 atoms): from 27 s (1 face) to 2.1 min (15 faces) on 16 vCPUs (AMD EPYC), summing to 3.0 min.", "r²SCAN relaxation in a fixed cell, 4 runs (spin-polarised, cell with vacuum): from 50 s (20 atoms, 78 k-points, 4 steps) to 80 s (20 atoms, 64 k-points, 5 steps) on 16 vCPUs (AMD EPYC), summing to 4.5 min.", "r²SCAN single point, 7 runs (spin-polarised): from 45 s (5 atoms, 3,420 k-points) to 94 s (20 atoms, 144 k-points, cell with vacuum) on 16 vCPUs (AMD EPYC), summing to 7.8 min.", "Together these used 4.1 vCPU-hours.", "These runs were for 4 cuts of its faces together."]}}